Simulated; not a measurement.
{"formula": "Na2Co(CO3)(SO4)", "space_group": "P2_1", "property": "Bader charges", "method": {"name": "r²SCAN+U (U = 2.3 eV on Co), with Bader's analysis of the density", "program": "our DFT code", "known_error": "In our tests on over 100 crystals, our DFT code's and VASP's mean charges of an element differed by 0.01 e in the median, and by about 0.3 e at most, in perchlorates, where our DFT code's match a calculation with all the electrons."}, "notes": ["Sites are numbered by element in the order of the structure's list, and are given only where an element's atoms differ by 0.05 e or more.", "A Bader charge is not an oxidation state: in a salt it's usually smaller, and in an alloy it also counts how the atoms share the space.", "Our own script averages the atoms' charges, and gives any maximum of the density on a bond between two like atoms of a non-metal or metalloid to those atoms.", "The remaining notes are on the crystal's structure and ground state.", "In our tests on oxides, the gap in r²SCAN with a U missed measured ones by 0.5 eV on average, and was about as often too wide as too narrow.", "r²SCAN+U can choose the wrong magnetic order, or give one to a crystal that really has none.", "With a U, an order of the d orbitals can distort a crystal far more than it really does."], "structure": {"cell": {"a": 5.179, "b": 6.661, "c": 8.915, "beta": 91.38}, "sites": [["Na", "2a", 0.2263, 0, 0.2878], ["Na", "2a", 0.2334, 0.5046, 0.2857], ["Co", "2a", 0.2237, 0.2465, 0.8566], ["C", "2a", 0.2808, 0.2522, 0.5824], ["S", "2a", 0.2795, 0.75, 0.9204], ["O", "2a", 0.0534, 0.245, 0.6402], ["O", "2a", 0.1674, 0.7512, 0.0724], ["O", "2a", 0.1934, 0.57, 0.8374], ["O", "2a", 0.1937, 0.9293, 0.8357], ["O", "2a", 0.3185, 0.2535, 0.4442], ["O", "2a", 0.4321, 0.2498, 0.0632], ["O", "2a", 0.4702, 0.2579, 0.6822]], "relaxed_in": "r²SCAN+U (U = 2.3 eV on Co)", "starting_structure": "a calculated one from the Materials Project"}, "values": {"mean_charges_e": {"Na": 0.9, "Co": 1.45, "C": 2.37, "S": 4.08, "O": -1.39}, "charges_of_unlike_sites_e": {"O1": -1.31, "O2": -1.44, "O3": -1.44, "O4": -1.43, "O5": -1.35, "O6": -1.43, "O7": -1.3}, "mean_basin_volumes_Å3": {"Na": 8.8, "Co": 9.8, "C": 3.5, "S": 3.5, "O": 16.4}}, "ground_state": {"method": "r²SCAN+U", "program": "our DFT code", "energy_above_hull_meV_per_atom": 57, "magnetic_order": "antiferromagnetic"}, "notes_on_the_results": {"notes": ["The basins leave out 3% of the cell, where the density is under 0.001 electrons per bohr³.", "The remaining notes are on the crystal's structure and ground state.", "The crystal's relaxation began in space group P2_1/m with 24 atoms in the primitive cell, and didn't keep that symmetry."]}, "run_times": {"this_property": ["Our DFT code, r²SCAN+U single point with Bader charges (48 atoms, 60 k-points, spin-polarised): 7.8 min on 16 vCPUs (Intel Xeon)."]}}